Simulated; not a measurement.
{"formula": "MgAg", "space_group": "Pm-3m", "property": "the elastic constants, and the bulk, shear and Young's moduli", "method": {"name": "small strains, starting from the crystal as relaxed in vdW-DF3-opt2", "program": "VASP 6.6.1", "run_in": "vdW-DF3-opt2", "as_run": ["VASP strained the relaxed crystal, in vdW-DF3-opt2."], "in_general": "The cell is strained slightly along each independent direction, its atoms are relaxed, and the elastic constants are read from the stresses, in the ground state's own method and magnetic order. The moduli are Hill's means for a dense polycrystal at 0 K. They say how a perfect crystal gives at first, and nothing of when it yields or breaks. Our DFT code, VASP or ABINIT gives the forces and stresses, and our own scripts fit the constants to them. Outside our DFT code they also relax the atoms, and they correct VASP's stress for its cutoff."}, "notes": ["VASP strained the relaxed crystal, in vdW-DF3-opt2."], "caution": "Some of these results are doubtful; see the notes after them.", "structure": {"cell": {"a": 3.302}, "sites": [["Mg", "1a", 0, 0, 0], ["Ag", "1b", 0.5, 0.5, 0.5]], "relaxed_in": "vdW-DF3-opt2", "starting_structure": "a measured one from the Crystallography Open Database"}, "values": {"bulk_modulus_in_GPa": 69, "shear_modulus_in_GPa": 29, "Young's_modulus_in_GPa": 77}, "notes_on_the_results": {"notes": ["Elastic constants in GPa (atoms relaxed under strains of about 2%): C₁₁ = 86.7, C₁₂ = 60.6, C₄₄ = 50.2.", "A polycrystal, by Hill's mean: bulk modulus 69.3 GPa, shear modulus 29.4 GPa, Young's modulus 77.2 GPa, Poisson's ratio 0.31. The crystal is so anisotropic that the mean is only a rough guide, since Reuss's and Voigt's bounds put the shear modulus between 23.4 and 35.3 GPa."]}, "run_times": {"this_calculation": ["The learned potential PET-OMat, finite-difference Hessian to precondition DFT's relaxation, 2 runs (2 atoms): 1 s each on 4 vCPUs (Intel Xeon).", "VASP, vdW-DF3-opt2 relaxation in a fixed cell for the elastic constants, 2 runs (2 atoms, 25×25×25 k-mesh, 1 step): 4.2 to 4.3 min each on 16 vCPUs (AMD EPYC).", "Together these used 2.3 vCPU-hours."]}}